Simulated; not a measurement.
{"formula": "Ag3AsO4", "space_group": "C2/c", "property": "electric field gradients and quadrupole couplings", "method": {"name": "r²SCAN", "program": "dft", "known_error": "In our tests on 74 crystals, 83 quadrupole couplings of various elements lay typically 10% from the measured ones, and within 25% four times in five, though small ones can be far off."}, "notes": ["The gradients are for atoms at rest. Vzz is the tensor's principal value of largest size. A coupling is the size of eQVzz/h, for the isotope's tabulated quadrupole moment Q (Stone, IAEA, INDC(NDS)-0833, 2021). A site's number counts its element's sites in the structure's order.", "The remaining notes are on the crystal's structure and ground state.", "r²SCAN puts Cu's and Ag's filled d levels too high, so such a compound's gap is typically 0.8 to 1.5 eV too narrow, and can close."], "structure": {"cell": {"a": 10.14, "b": 4.985, "c": 10.296, "beta": 115.47}, "sites": [["Ag", "4a", 0, 0, 0], ["Ag", "8f", 0.2348, 0.4473, 0.0924], ["As", "4e", 0, 0.5202, 0.25], ["O", "8f", 0.0897, 0.3252, 0.3973], ["O", "8f", 0.1214, 0.2841, 0.7195]], "relaxed_in": "r²SCAN", "starting_structure": "a guess, made by putting other elements into another crystal's structure, and relaxing or resizing it with learned potentials"}, "values": {"sites": {"Ag1": {"Vzz_1e21_V_per_m2": 15.5, "asymmetry": 0.23}, "Ag2": {"Vzz_1e21_V_per_m2": -11.1, "asymmetry": 0.34}, "As": {"Vzz_1e21_V_per_m2": -0.89, "asymmetry": 0.34, "Vzz_axis": "at 38° to its shortest bond (to O)", "isotope": "75As", "quadrupole_coupling_size_MHz": 6.66, "highest_NQR_line_MHz": 3.39}, "O1": {"Vzz_1e21_V_per_m2": 12.1, "asymmetry": 0.4, "isotope": "17O", "quadrupole_coupling_size_MHz": 7.5, "highest_NQR_line_MHz": 2.19}, "O2": {"Vzz_1e21_V_per_m2": 11.1, "asymmetry": 0.48, "isotope": "17O", "quadrupole_coupling_size_MHz": 6.85, "highest_NQR_line_MHz": 1.97}}}, "ground_state": {"method": "r²SCAN", "program": "dft", "energy_above_hull_meV_per_atom": 0, "magnetic_order": "none"}, "notes_on_the_results": {"notes": ["By Löwdin's projections, As's p orbital along the axis of Vzz holds 0.68 electrons, and the two across it 0.68 each on average. These counts move charge from anions to cations, so they compare only between sites with like neighbours, and to about 0.03 electron. In our tests an imbalance of under 0.2 electron followed the gradient poorly."]}, "run_times": {"this_property": ["r²SCAN single point with electric field gradients (16 atoms, 192 k-points): 7 s on 16 vCPUs (AMD EPYC).", "r²SCAN single point (16 atoms, 192 k-points): 8 s on 16 vCPUs (AMD EPYC).", "Together these used 4.0 vCPU-minutes."]}}